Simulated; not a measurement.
{"formula": "MgTe", "space_group": "R-3m", "property": "electronic permittivity and Born charges", "method": {"name": "HSE06 perturbation theory, with the ions held, on the structure from r²SCAN+rVV10", "program": "dft", "known_error": "In our tests of HSE06 on 19 crystals without moments, the electronic permittivity was typically 2% from the measured one, and at worst 35% too low."}, "notes": ["The indices and the reflectance, at normal incidence, hold well below the gap and above the vibrations, and the polarisability is by Clausius and Mossotti's relation. A single permittivity is a mean over directions, and the single index and the reflectance follow from the mean electronic permittivity. The principal indices are listed lowest first, and the birefringence is their spread.", "Tensors have x along a and y in the plane of a and b, and a Born tensor is that of the atom at its site's listed position, with a row for each direction of the field.", "The structure's stability wasn't tested in HSE06.", "The values leave out spin–orbit coupling.", "The remaining notes are on the crystal's structure and ground state.", "The gap in r²SCAN+rVV10 is typically 20 to 30% too narrow, by our tests.", "With spin–orbit coupling a gap in r²SCAN+rVV10 is usually too narrow, so it needn't be nearer the real one than the gap without."], "caution": "The crystal's structure or ground state is in some doubt; see the notes after the results.", "structure": {"cell": {"a": 4.633, "c": 21.358}, "sites": [["Mg", "6c", 0, 0, 0.1173], ["Te", "6c", 0, 0, 0.2526]], "relaxed_in": "r²SCAN+rVV10", "starting_structure": "a calculated one from the Alexandria database"}, "values": {"electronic_permittivity": 4.99, "refractive_index": 2.23, "principal_refractive_indices": [2.162, 2.268, 2.268], "birefringence": 0.106, "reflectance_below_the_gap": 0.145, "electronic_polarisability_Å3_per_formula_unit": 9.01, "electronic_permittivity_tensor": [[5.14, 0, 0], [0, 5.14, 0], [0, 0, 4.67]], "born_charges_e": [{"site": "Mg", "mean": 1.74, "tensor": [[1.98, 0, 0], [0, 1.98, 0], [0, 0, 1.26]]}, {"site": "Te", "mean": -1.74, "tensor": [[-1.98, 0, 0], [0, -1.98, 0], [0, 0, -1.26]]}]}, "ground_state": {"method": "r²SCAN+rVV10", "program": "dft", "energy_above_hull_meV_per_atom": 71, "magnetic_order": "none"}, "notes_on_the_results": {"notes": ["The remaining notes are on the crystal's structure and ground state.", "The crystal lies 71 meV per atom above another structure of this formula, a measured one (COD 1538744) in space group P6_3mc."]}, "run_times": {"this_property": ["HSE06 single point (4 atoms, 32 k-points): 7 s on 16 vCPUs (Intel Xeon).", "HSE06 DFPT permittivity and Born charges with their ground state (4 atoms, 32 k-points, 144-point k-mesh for the field's response in a reduced basis, 864-point k-mesh for the sum of the electric susceptibility, 3×3×3 k-mesh for the exact exchange in that response): 7.9 min on 16 vCPUs (Intel Xeon).", "Together these used 2.1 vCPU-hours."]}}